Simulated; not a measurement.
{"formula": "Ca2InSbO6", "space_group": "P2_1/c", "property": "lattice thermal conductivity", "of": {"temperature_K": 300}, "method": {"name": "the phonons' Boltzmann equation with three-phonon, four-phonon and isotope scattering, and wave-like tunnelling between branches, on forces from r²SCAN", "program": "The DFT code, phono3py 4.13 and FourPhonon 1.3, with our own scripts for the force constants", "known_error": "In our test of r²SCAN near 300 K on 44 crystals that are bonded in three dimensions, it lay typically 13% above single crystals' measured values and 50% above polycrystals', and one in ten was off by a factor of 2."}, "notes": ["The crystal is taken as perfectly ordered, and any mixing of its elements on one kind of site, as in a solid solution, would usually lower the conductivity, and greatly if their masses differ widely.", "The conductivity is a mean over directions, for the perfect lattice as it is at 0 K, whether or not that survives to this temperature.", "The force constants were fitted to the forces in 70 randomly displaced supercells, with Born charges found by perturbation theory with r²SCAN.", "The strongest bonds set the cubic forces' share, which says little of a loosely held atom.", "The carriers' medians are weighted by the heat that each mode carries, and that of the free path needn't be the product of the other two. These medians follow whichever modes still carry the heat, so more scattering can raise them.", "Branches are counted from the lowest at each wavevector.", "The phonons' mesh has 315 wavevectors, and a listed mode's share of the heat is that of all its equivalent wavevectors together. The modes nearest Γ also stand for the longer waves that the mesh misses, so their shares, and those of the lowest frequencies, depend on the mesh.", "Tunnelling between branches is in the conductivity, and is left out of the shares of the heat and of the medians.", "An element's sites are numbered in the order in which the structure lists them.", "Wavevectors q are in the reciprocal axes of the conventional cell.", "The values leave out spin–orbit coupling.", "The remaining notes are on the crystal's structure and ground state.", "The gap in r²SCAN is typically 20 to 30% too narrow, by our tests."], "structure": {"cell": {"a": 5.521, "b": 5.712, "c": 9.638, "beta": 124.82}, "sites": [["Ca", "4e", 0.2336, 0.0548, 0.7485], ["In", "2a", 0, 0, 0], ["Sb", "2d", 0.5, 0, 0.5], ["O", "4e", 0.1559, 0.1899, 0.4479], ["O", "4e", 0.2557, 0.7121, 0.4407], ["O", "4e", 0.3677, 0.0422, 0.2613]], "relaxed_in": "r²SCAN", "starting_structure": "a calculated one from the Open Quantum Materials Database"}, "values": {"conductivity_W_per_m_K": 5.0, "conductivity_by_axis_W_per_m_K": {"a": 5.0, "b": 4.9, "c": 5.2}, "isotopically_pure_conductivity_W_per_m_K": 5.0, "conductivity_in_100_nm_grains_W_per_m_K": 3.6, "conductivity_by_axis_within_one_100_nm_grain_W_per_m_K": {"a": 3.6, "b": 3.5, "c": 3.7}, "frequency_below_which_heat_is_carried_in_100_nm_grains_cm-1": {"50%": 82, "90%": 289}, "percent_of_heat_by_the_lowest_three_branches_in_100_nm_grains": 64, "lattice_thermal_diffusivity_mm2_per_s": 1.9, "isochoric_heat_capacity_MJ_per_m3_K": 2.62, "heat_carriers": {"median_free_path_nm": 36, "median_speed_km_per_s": 3.5, "median_lifetime_ps": 8.8, "percent_of_heat_capacity_that_carries_half_the_heat": 0.52}, "frequency_below_which_heat_is_carried_cm-1": {"50%": 68, "90%": 221}, "percent_of_heat_by_frequency_cm-1": {"0 to 50": 25, "50 to 100": 49, "100 to 150": 10, "150 to 200": 5, "200 to 250": 3, "250 to 300": 2, "300 to 350": 1, "350 to 400": 1, "over 400": 5}, "percent_of_heat_by_branch": {"1": 25, "2": 22, "3": 28, "4": 3, "5": 1, "6": 1, "7 to 60": 20}, "modes_that_carry_the_most_heat": [{"branch": 3, "at": "q = (0, 1/7, 0)", "equivalent_wavevectors": 2, "frequency_cm-1": 59, "speed_km_per_s": 6.9, "lifetime_ps": 19, "percent_of_heat": 4.2}, {"branch": 3, "at": "q = (1/9, 0, −1/5)", "equivalent_wavevectors": 2, "frequency_cm-1": 51, "speed_km_per_s": 6.4, "lifetime_ps": 22, "percent_of_heat": 3.6}, {"branch": 3, "at": "q = (0, 0, 1/5)", "equivalent_wavevectors": 2, "frequency_cm-1": 57, "speed_km_per_s": 6.6, "lifetime_ps": 19, "percent_of_heat": 3.5}, {"branch": 3, "at": "q = (1/9, 0, 0)", "equivalent_wavevectors": 2, "frequency_cm-1": 55, "speed_km_per_s": 6.5, "lifetime_ps": 20, "percent_of_heat": 3.5}, {"branch": 3, "at": "q = (0, 1/7, 1/5)", "equivalent_wavevectors": 4, "frequency_cm-1": 82, "speed_km_per_s": 6.5, "lifetime_ps": 9.3, "percent_of_heat": 2.9}, {"branch": 3, "at": "q = (1/9, 1/7, 0)", "equivalent_wavevectors": 4, "frequency_cm-1": 79, "speed_km_per_s": 6.3, "lifetime_ps": 9.0, "percent_of_heat": 2.6}, {"branch": 1, "at": "q = (1/9, 0, 0)", "equivalent_wavevectors": 2, "frequency_cm-1": 30, "speed_km_per_s": 3.7, "lifetime_ps": 40, "percent_of_heat": 2.3}, {"branch": 3, "at": "q = (1/9, 1/7, −1/5)", "equivalent_wavevectors": 4, "frequency_cm-1": 78, "speed_km_per_s": 6.5, "lifetime_ps": 7.2, "percent_of_heat": 2.3}], "heat_capacity_weighted_anharmonic_linewidth_percent_of_frequency": 2.3, "cubic_forces_at_classical_thermal_displacements_percent_of_harmonic": 15, "four_phonon_percent_of_heat_carrying_phonons_scattering": 13, "tunnelling_percent_of_conductivity": 11}, "ground_state": {"method": "r²SCAN", "program": "dft", "energy_above_hull_meV_per_atom": 0, "magnetic_order": "none"}, "notes_on_the_results": {"notes": ["The conductivity would be 17% higher without four-phonon scattering, and unchanged in the relaxation-time approximation.", "Our own correction for the longest sound waves, which phono3py's mesh samples poorly, gives 17% of the conductivity.", "The grains' walls are taken to scatter every phonon. The conductivity in grains includes 0.56 W/(m K) of tunnelling, which was calculated again with the walls' scattering added to the modes' widths. The values by axis within one grain include tunnelling.", "Tunnelling isn't calculated again for the mean values without four-phonon scattering and with one isotope of each element, but is held at 0.56 W/(m K).", "By the fitted force constants, the lowest optical mode at Γ is 100 cm⁻¹, with 34% of its kinetic energy on Sb, 31% on O (17% on O1 and 13% on O2), 21% on In and 14% on Ca; and the lowest mode of the waves that double the cell, at q = (0, 0, 1/2), is 71 cm⁻¹, moving the atoms mostly along a, with 30% of its kinetic energy on In, 29% on Sb, 24% on O and 17% on Ca. A mode can be low because its atoms are heavy, so these shares needn't show which atom is held most loosely.", "A separate calculation of its harmonic spectrum, by frozen waves, found no imaginary mode at its own wavevectors."]}, "run_times": {"this_property": ["Drawing of randomly displaced supercells: 2 s on 4 vCPUs (AMD EPYC).", "r²SCAN single point, 74 runs: from 6 s (60 atoms, 6 k-points) to 26 s (100 atoms, 2×2×2 k-mesh) on 16 vCPUs (AMD EPYC), summing to 14 min.", "r²SCAN DFPT permittivity and Born charges with their ground state (20 atoms, 36 k-points, further k-points of its own for the field's response): 19 s on 16 vCPUs (AMD EPYC).", "phono3py and FourPhonon, phonon Boltzmann transport with three-phonon scattering and randomly sampled four-phonon processes, after a fit of force constants to given forces (20 atoms, 315 three-phonon q-points): 5.3 min on 16 vCPUs (AMD EPYC).", "Together these used 5.4 vCPU-hours."]}}